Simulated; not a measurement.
{"material": "amorphous SiO₂/largely crystalline HfO₂ with an oxide layer of 50% Eu and 50% La", "family": "dipole layers between amorphous silica and largely crystalline hafnia", "design": {"dopant": "La", "codopant": "Eu", "share": 50}, "added_cations_1e14_per_cm2": {"Eu": 3.63, "La": 3.63}, "method": "Learned potentials made this structure. NEP89 quenched the two films, and PET-MAD relaxed them, and then, with every mass set to 25 u, melted the middle of the stack at 5000 K, held it at 3200 K for 4.5 ps, cooled it to 1400 K in 9 ps and then to 100 K, and relaxed it. r²SCAN in VASP at 420 eV (PAW, Γ point, dipole correction) then relaxed it for up to 12 steps, towards 0.12 eV/Å. Atoms tagged 0 stayed where the potentials put them, and those tagged 2 moved as one body. A threshold shift is the vacuum step of a blank, which is the same stack with a layer of HfO₂, less this stack's. The learned potential is poor for open 4f shells, so it melted Y in place of Eu, and only the DFT relaxation tells the two apart. There Eu is trivalent, with its 4f electrons held in the core, so their levels are left out of the gap. Our DFT code has no PAW file of Eu, Gd or Yb with 4f in the core, so VASP calculated these cells. The undoped ones are our DFT code's.", "check_against_measurements": "This method missed its check: for six elements, differences between mean shifts were 0.32 V off, where 0.25 was allowed and predicting no change gives 0.44. That supports a large change's direction, and not its size. The other quantities are unchecked. No measured shift was compared for Eu.", "limits": "There is no silicon channel, gate metal or fixed charge, and the layer was put at the interface by hand. The potentials have no explicit long-range electrostatics. PET-MAD's energies favour large dipoles more than r²SCAN's do, so it probably exaggerates differences between layers. The slab's free faces can set its gap. The melt's height is fixed by an assumed volume for each oxide, which the added thickness mostly repeats.", "note": "This is one small glass. Its step scatters from glass to glass by 0.6 to 1.2 V, depending on the layer, so only the mean of many is a prediction. A state's shares are of its weight inside VASP's PAW spheres, and another division would give other shares.", "zero_of_the_shifts": "The blank only adds HfO₂ to HfO₂, which should shift nothing, yet its vacuum step lies 0.26 ± 0.05 V from that of the stack with no layer, for an unknown cause. So the zero of these shifts is unsure by about that much, and those from the blank were mostly more negative than the measured ones.", "threshold_shift_of_all_cells_V": {"mean": -0.536, "standard_error": 0.068, "cells": 127, "mean_from_the_stack_with_no_layer": -0.275}, "r2SCAN": {"vacuum_step_hafnia_less_silica_eV": -1.003, "slab_gap_eV": 4.278, "highest_filled_state_shares": {"Si": 0.0, "O": 0.87, "Hf": 0.06, "Eu": 0.06, "La": 0.0}, "lowest_empty_state_shares": {"Si": 0.0, "O": 0.14, "Hf": 0.84, "Eu": 0.01, "La": 0.02}, "threshold_shift_V": -0.914, "largest_force_left_eV_per_angstrom": 0.205, "dopants": {"Eu": {"effective_coordination_number": 5.49, "oxygen_bond_angstrom": 2.314, "share_of_its_oxygens_on_Si": 0.37, "share_of_its_oxygens_on_Hf": 0.63}, "La": {"effective_coordination_number": 4.87, "oxygen_bond_angstrom": 2.396, "share_of_its_oxygens_on_Si": 0.37, "share_of_its_oxygens_on_Hf": 0.63}}, "Si_O_Si_bridges": 42, "oxygens_on_one_Si": 12, "O_O_bonds": 0}, "structure_from_the_learned_potentials": {"cell_angstrom": [10.5, 10.5, 29.0], "elements": "Si Si O O Si O Si O O O O O Si O O O Si O O O O Si O O Si O O O O O Si O O O O O O Si O O Si O O O Si O O O O O O Si O Si O O O Si O Si Si O Si Si Si Si Si O Si O Si O O O O Hf O Hf O O Hf O O Hf Hf Hf O Hf Hf O Hf O O O O O O O O Hf Hf O O O Hf Hf O Hf O O O O O Hf O O Hf Hf O O O Hf O O O O O Hf O O O Hf Hf O O O O Hf Hf Hf O O O O O O O Eu O Eu O O O Eu La La La O O O O La O Eu", "tags": "11101100101010010100111100111001100011101110011100100000011110100000011022212222111112112111122221212221221222112112221111211121112221221121212111111111111111111111", "positions_angstrom": [[10.106, 7.218, 13.551], [7.702, 5.341, 13.073], [9.63, 7.496, 9.888], [8.092, 8.083, 7.646], [0.361, 3.279, 8.875], [9.697, 8.729, 13.156], [3.524, 4.917, 7.671], [3.116, 3.634, 6.727], [5.139, 9.542, 10.301], [4.098, 6.416, 5.179], [4.416, 3.552, 11.351], [0.769, 2.7, 5.75], [2.07, 0.204, 11.572], [2.774, 8.664, 6.149], [2.64, 6.227, 7.312], [7.442, 1.283, 9.778], [5.498, 5.743, 5.811], [0.838, 4.793, 9.042], [1.29, 6.825, 5.223], [4.812, 10.078, 5.743], [2.285, 9.574, 10.409], [4.874, 3.698, 9.821], [8.076, 4.068, 14.027], [3.797, 7.658, 9.834], [6.309, 0.128, 5.937], [5.06, 5.32, 7.318], [7.766, 9.323, 14.997], [4.736, 8.062, 12.441], [3.612, 4.539, 9.225], [6.863, 2.955, 7.381], [2.055, 2.389, 6.706], [5.152, 2.276, 9.068], [0.604, 6.552, 12.511], [10.346, 6.828, 7.564], [1.585, 2.335, 8.264], [8.13, 5.674, 8.658], [0.544, 0.714, 11.502], [7.417, 1.097, 11.428], [5.935, 1.517, 11.933], [6.619, 6.899, 5.755], [10.258, 2.125, 11.788], [10.412, 2.874, 10.371], [6.389, 7.045, 10.407], [3.594, 10.123, 8.178], [2.75, 7.057, 5.918], [6.934, 1.903, 15.187], [6.267, 4.466, 9.837], [7.741, 10.247, 12.341], [6.418, 1.572, 5.178], [9.166, 7.465, 5.323], [8.635, 2.031, 11.994], [3.431, 10.082, 6.572], [10.021, 4.987, 5.813], [7.791, 7.989, 6.038], [2.642, 0.963, 6.208], [6.151, 4.342, 5.204], [6.517, 0.387, 7.522], [5.147, 7.964, 10.905], [0.249, 7.255, 15.086], [3.684, 9.322, 9.576], [4.42, 2.09, 12.014], [9.66, 3.036, 7.733], [7.27, 5.678, 10.106], [9.029, 7.041, 8.485], [10.364, 6.546, 5.953], [6.956, 3.012, 5.747], [6.589, 1.735, 8.408], [8.534, 3.008, 5.351], [9.867, 3.431, 6.158], [8.13, 5.37, 11.473], [8.646, 9.844, 13.669], [7.341, 9.453, 5.485], [5.95, 7.334, 23.816], [8.342, 9.083, 21.809], [3.142, 0.334, 23.763], [4.973, 2.109, 19.511], [5.621, 2.084, 22.005], [9.759, 0.33, 22.294], [5.95, 0.334, 23.816], [3.093, 9.085, 21.806], [1.812, 6.139, 15.853], [8.503, 5.792, 18.228], [1.832, 7.08, 19.357], [3.566, 0.466, 17.149], [0.085, 5.629, 19.17], [7.094, 9.083, 23.393], [9.315, 8.604, 17.715], [7.25, 5.451, 19.69], [4.508, 7.334, 22.289], [2.16, 4.372, 15.226], [5.776, 8.945, 19.375], [4.049, 8.874, 18.13], [6.745, 3.369, 19.47], [5.621, 5.583, 22.004], [3.092, 2.085, 21.807], [0.7, 0.331, 23.819], [3.092, 5.587, 21.807], [5.447, 5.853, 18.742], [8.39, 3.835, 23.768], [2.125, 3.486, 17.3], [1.846, 5.581, 23.394], [5.95, 3.835, 23.818], [0.371, 9.082, 22.006], [4.564, 0.149, 20.151], [7.095, 5.583, 23.394], [1.845, 2.082, 23.394], [1.77, 4.392, 19.241], [7.095, 2.083, 23.394], [0.7, 3.832, 23.822], [3.141, 3.834, 23.762], [6.26, 5.976, 16.005], [4.261, 7.531, 20.228], [8.342, 2.085, 21.81], [3.427, 5.582, 19.589], [9.793, 0.133, 20.123], [3.142, 7.334, 23.765], [9.758, 7.332, 22.294], [4.509, 3.835, 22.29], [7.254, 10.251, 19.362], [7.122, 7.567, 19.97], [3.456, 2.351, 16.167], [4.92, 6.913, 17.019], [0.37, 5.582, 22.007], [8.61, 6.526, 13.845], [0.658, 2.357, 16.429], [0.566, 5.361, 17.213], [0.37, 2.082, 22.009], [6.811, 0.322, 16.301], [4.33, 3.902, 20.232], [1.886, 10.184, 18.379], [0.702, 7.332, 23.819], [1.847, 9.08, 23.393], [9.758, 3.831, 22.295], [6.421, 8.324, 17.412], [8.391, 7.334, 23.769], [8.391, 0.332, 23.767], [3.225, 2.127, 18.538], [8.812, 8.935, 19.646], [4.51, 0.335, 22.291], [2.644, 8.861, 19.664], [5.62, 9.085, 22.003], [9.838, 7.26, 20.208], [8.342, 5.586, 21.809], [9.593, 0.484, 14.36], [4.939, 10.202, 15.678], [8.644, 1.07, 17.047], [0.335, 2.716, 13.19], [2.102, 1.928, 14.459], [2.265, 10.473, 15.678], [9.163, 2.492, 14.966], [4.069, 2.31, 13.561], [3.451, 7.366, 15.554], [3.298, 5.49, 17.415], [8.139, 7.217, 16.381], [0.132, 10.252, 16.692], [1.17, 6.622, 10.257], [8.652, 2.009, 19.289], [2.39, 10.282, 13.086], [6.11, 5.388, 13.223], [5.574, 1.14, 17.778], [9.559, 4.11, 20.067], [5.598, 3.836, 14.755], [3.237, 1.298, 11.228], [3.83, 9.077, 14.179]]}, "structure_after_r2SCAN": {"cell_angstrom": [10.5, 10.5, 29.0], "elements": "Si Si O O Si O Si O O O O O Si O O O Si O O O O Si O O Si O O O O O Si O O O O O O Si O O Si O O O Si O O O O O O Si O Si O O O Si O Si Si O Si Si Si Si Si O Si O Si O O O O Hf O Hf O O Hf O O Hf Hf Hf O Hf Hf O Hf O O O O O O O O Hf Hf O O O Hf Hf O Hf O O O O O Hf O O Hf Hf O O O Hf O O O O O Hf O O O Hf Hf O O O O Hf Hf Hf O O O O O O O Eu O Eu O O O Eu La La La O O O O La O Eu", "tags": "11101100101010010100111100111001100011101110011100100000011110100000011022212222111112112111122221212221221222112112221111211121112221221121212111111111111111111111", "positions_angstrom": [[10.079, 6.912, 13.433], [7.679, 5.053, 12.891], [9.652, 7.482, 9.882], [8.092, 8.083, 7.646], [0.355, 3.276, 8.856], [9.627, 8.352, 12.876], [3.524, 4.917, 7.671], [3.116, 3.634, 6.727], [5.015, 9.349, 10.336], [4.098, 6.416, 5.179], [4.316, 3.248, 11.304], [0.769, 2.7, 5.75], [1.891, -0.061, 11.244], [2.774, 8.664, 6.149], [2.64, 6.227, 7.312], [7.475, 1.222, 9.688], [5.498, 5.743, 5.811], [0.876, 4.774, 8.991], [1.29, 6.825, 5.223], [4.812, 10.078, 5.743], [2.128, 9.238, 10.15], [4.838, 3.603, 9.819], [7.947, 3.761, 13.84], [3.83, 7.492, 9.504], [6.309, 0.128, 5.937], [5.06, 5.32, 7.318], [7.657, 9.017, 14.635], [4.413, 7.549, 12.162], [3.627, 4.512, 9.227], [6.863, 2.955, 7.381], [2.055, 2.389, 6.706], [5.124, 2.204, 9.028], [0.663, 6.22, 12.495], [10.346, 6.828, 7.564], [1.585, 2.335, 8.264], [8.13, 5.674, 8.658], [0.426, 0.599, 11.149], [7.368, 0.872, 11.286], [5.853, 1.22, 11.743], [6.619, 6.899, 5.755], [10.138, 1.974, 11.62], [10.29, 2.891, 10.315], [6.4, 6.925, 10.328], [3.594, 10.123, 8.178], [2.75, 7.057, 5.918], [6.742, 1.495, 14.824], [6.25, 4.335, 9.873], [7.739, 9.954, 12.032], [6.418, 1.572, 5.178], [9.166, 7.465, 5.323], [8.537, 1.813, 11.921], [3.431, 10.082, 6.572], [10.021, 4.987, 5.813], [7.791, 7.989, 6.038], [2.642, 0.963, 6.208], [6.151, 4.342, 5.204], [6.517, 0.387, 7.522], [5.046, 7.702, 10.721], [0.173, 6.998, 14.975], [3.64, 9.157, 9.457], [4.297, 1.688, 11.763], [9.66, 3.036, 7.733], [7.268, 5.556, 10.056], [9.029, 7.041, 8.485], [10.364, 6.546, 5.953], [6.956, 3.012, 5.747], [6.589, 1.735, 8.408], [8.534, 3.008, 5.351], [9.867, 3.431, 6.158], [8.218, 5.192, 11.34], [8.603, 9.505, 13.369], [7.341, 9.453, 5.485], [5.753, 6.713, 23.387], [8.146, 8.462, 21.379], [2.946, -0.288, 23.334], [4.77, 1.512, 19.155], [5.424, 1.463, 21.576], [9.562, -0.291, 21.865], [5.753, -0.287, 23.387], [2.896, 8.464, 21.377], [1.642, 5.578, 15.567], [8.293, 5.115, 17.88], [1.624, 6.482, 18.999], [3.377, -0.101, 16.835], [-0.109, 5.019, 18.827], [6.897, 8.462, 22.964], [9.124, 8.022, 17.373], [7.0, 4.847, 19.321], [4.311, 6.713, 21.86], [1.953, 3.802, 14.952], [5.577, 8.344, 18.974], [3.849, 8.28, 17.742], [6.547, 2.792, 19.124], [5.424, 4.962, 21.575], [2.895, 1.464, 21.378], [0.504, -0.291, 23.39], [2.895, 4.966, 21.378], [5.231, 5.233, 18.36], [8.194, 3.214, 23.339], [1.95, 2.897, 16.995], [1.649, 4.96, 22.965], [5.753, 3.214, 23.388], [0.174, 8.461, 21.577], [4.352, -0.472, 19.742], [6.898, 4.962, 22.965], [1.648, 1.46, 22.965], [1.583, 3.815, 18.883], [6.898, 1.462, 22.965], [0.503, 3.211, 23.393], [2.944, 3.212, 23.333], [6.012, 5.359, 15.652], [4.068, 6.926, 19.815], [8.145, 1.464, 21.38], [3.235, 4.991, 19.213], [9.586, -0.479, 19.716], [2.945, 6.713, 23.336], [9.561, 6.71, 21.865], [4.312, 3.214, 21.861], [7.048, 9.64, 18.973], [6.914, 6.959, 19.56], [3.251, 1.767, 15.885], [4.713, 6.334, 16.663], [0.173, 4.96, 21.578], [8.599, 6.177, 13.727], [0.461, 1.792, 16.253], [0.319, 4.834, 16.865], [0.173, 1.461, 21.58], [6.596, -0.104, 15.887], [4.134, 3.308, 19.826], [1.701, 9.592, 18.026], [0.505, 6.71, 23.39], [1.65, 8.459, 22.964], [9.561, 3.21, 21.866], [6.212, 7.697, 17.044], [8.194, 6.713, 23.34], [8.194, -0.289, 23.338], [3.019, 1.519, 18.229], [8.59, 8.335, 19.27], [4.313, -0.286, 21.862], [2.451, 8.249, 19.273], [5.423, 8.463, 21.574], [9.612, 6.644, 19.804], [8.145, 4.964, 21.38], [9.601, 0.113, 14.041], [4.752, 9.669, 15.351], [8.426, 0.544, 16.669], [0.205, 2.487, 13.033], [1.869, 1.405, 14.171], [2.083, 9.882, 15.373], [9.01, 2.097, 14.8], [3.881, 1.76, 13.298], [3.274, 6.775, 15.228], [3.06, 4.959, 17.072], [7.984, 6.567, 16.098], [-0.062, 9.633, 16.352], [1.19, 6.587, 10.227], [8.451, 1.414, 18.898], [2.134, 9.946, 12.741], [6.087, 5.142, 12.88], [5.388, 0.605, 17.429], [9.424, 3.456, 19.688], [5.447, 3.437, 14.252], [3.15, 0.941, 10.875], [3.503, 8.581, 13.902]]}, "run_times": ["melt and quench of 2 cells with the learned potential PET-MAD, 64 runs (164 atoms): 2,066 to 4,894 s each on 4 vCPUs (AMD EPYC, Intel Xeon).", "r²SCAN relaxation in VASP, 127 runs (164 atoms): 2,316 to 6,812 s each on 16 vCPUs (AMD EPYC, Intel Xeon).", "HSE06 single point in VASP, 4 runs (164 atoms): 1,960 to 2,099 s each on 16 vCPUs (AMD EPYC)."]}